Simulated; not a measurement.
{"step": "CoCp(CO)2* → Co(CO)2* + (Cp)*", "covered_by": "I*, 8 in the cell, or 5.1 a nm²", "abbreviations": {"Cp": "cyclopentadienyl, C5H5"}, "face": "CoSi(100)", "about": "Part of a network of reactions for the thermal atomic layer deposition of CoSi on itself. The slab was cut from the crystal at rev-vdW-DF2's lattice (a = 4.419 Å), and is 7.5 Å thick, with its lowest 50% of atoms held and Co and Si outermost. In rev-vdW-DF2 it had the lowest surface energy, by only 1 to 3%, of 29 endings of 6 low-index faces that aren't polar, each in its smallest cell, at chemical potentials midway between those of the film's equilibria with its two neighbouring solids. In rev-vdW-DF2's tests of this slab with Cl, CO and an adatom, a finer k-mesh than the energies' moved an energy of adsorption by up to 0.008 eV (0.5%), a wider cell (where the site was the same) by 0.005 eV (0.3%), and more held layers by 0.01 eV (0.7%), where the percentages are of those energies' mean size. The clean slab has no moment in rev-vdW-DF2, but r²SCAN+rVV10 has a magnetic state that is 20 meV an atom lower, which isn't used.", "method": "Plane-wave PAW DFT in our DFT code. rev-vdW-DF2 made the structures and vibrations, from starts that learned potentials proposed, and r²SCAN+rVV10, optB88-vdW and RPBE are single points on those structures. optB88-vdW is close kin to rev-vdW-DF2, so their agreement shows little. RPBE has no dispersion, so it binds large fragments too weakly, to the slab and to each other. A star marks what is adsorbed. Energies are electronic, with no zero-point energy unless they say so. PET-MAD ran with D3 dispersion. The slab is Co64Si64, with its lowest 64 atoms held, in a cell of 1.56 nm² by 27.5 Å, with a dipole correction. Its k-mesh is 2×2 shifted for structures and 2×2 shifted for energies, which are extrapolated from a Gaussian smearing of 0.2 eV. Each energy had a search for lower electronic states. rev-vdW-DF2's also tested for a magnet, and the other methods have spin only where it found one. In a bond or a structure the slab's atoms are marked (s) and the layer's (l), and z is from the slab's highest atom under the layer alone. Atoms count as bonded within 1.22 times the sum of their covalent radii plus 0.1 Å, and hollows of different stacking aren't told apart. Wavenumbers are with the slab held still, so by the reduced mass the stretch of a bond to one of its atoms is too low, by up to about half where that atom is much the lighter. The layer is held still too, so the stretch of a heavy atom's bond to one of its light atoms can be several times too low. The layer's copies are spectators, and whatever the equation names is added to them. Every structure has that same count, which stay whole on the slab but are arranged anew, and its energy is taken against the layer alone, as its own search arranged it, which needn't be the lowest way. What is added can squeeze the spectators into the rest of a small cell, which can cost more than on a wide face at this coverage. Only a metal atom that is added, bare or in a complex, may bond to spectators, and not if one of its ligands is their like. Any other bond to one counts as another species, and so as another step. Whether such a layer would form, or last at a process's temperature, isn't tested here. Each reactant and product is at its lowest found, in a cell of its own with the whole layer. But CoCp(CO)2* was sought by landing the free molecule, so a lower form may lie behind a barrier. A path may pass through such a form, and the values still count from the given one.", "the_layer_alone_in_rev-vdW-DF2": {"copies_by_their_bonds": {"I to 1 Co and 1 Si": 8}}, "search": "The learned potential PET-MAD began 32 scans, tried tops in 48 further arrangements of the spectators, and refined the lowest. DFT tried 2 of its lowest paths, and a lower one may exist. Moves between sites, of the spectators too, are taken to be faster than the step.", "known_errors": ["Against 15 barriers of small molecules on Ru, Rh, Ir and NiAl, derived from measurements (three are those of functionals that match molecular beams, one of them RPBE), the mean absolute error was 0.41 eV (46% of the mean size) in rev-vdW-DF2, 0.50 (55%) in r²SCAN+rVV10, 0.35 (39%) in optB88-vdW and 0.16 (18%) in RPBE. On average rev-vdW-DF2 put the 7 from the gas 0.56 eV (77%) too low, the 5 splittings on the surface 0.29 eV (31%) too low and the 3 recombinations 0.28 eV (22%) too high. In rev-vdW-DF2, 29 differences between them of over 0.2 eV (0.87 on average) were 58% off, and 86% had the right sign. So rev-vdW-DF2 missed our pass mark (0.2 eV and 25%, with differences under 50% off and 85% right in sign). RPBE met it. Trends between faces are barely tested. No measured case had a halogen, a precursor or a large ligand, or was on Mo or a silicide.", "In all 26 whole reactions that were checked against tabulated enthalpies (of metal halides, carbonyls and RuO₄), all four methods put the way from the gaseous precursor to the film too far uphill, by a mean 1.6 to 1.9 eV a molecule (47% to 57% of the mean size). Their spread doesn't show this error, and how it's shared among the steps is unknown.", "That check is of clean faces. Among spectators only two values were checked, water's binding among O on Ru and CO's barrier to burning among O on Rh (with 0.44 of a layer, against the measured 0.5), and the mean absolute error was 0.18 eV (20% of the mean size) in rev-vdW-DF2, 0.33 (37%) in r²SCAN+rVV10, 0.18 (21%) in optB88-vdW and 0.27 (30%) in RPBE. These are too few for a pass.", "A lower arrangement may exist. A fragment that is no step's reactant has seldom had such a start.", "Of 161 random states and tops on covered faces, a search twice as long from another seed found one lower by over 0.1 eV for 29 (18%), by 1.12 eV at most, and only a higher one for 25. It found one for 1 of the 2 that had none.", "In 14 random cases with no spin in the narrower cells, VASP's r²SCAN+rVV10 gave the saddles' heights over their two ends within 0.008 eV of this program's on average (1.0% of their mean size), and 0.04 eV at worst."], "outcome": "The top is a saddle that was converged on DFT's forces, with a negative curvature along its mode. DFT relaxations from its two sides gave the structures before and after it. Those could stop at 0.05 eV/Å, so either may be a shelf and no true minimum. It's the highest point of a path of several stages, not all of which DFT followed.", "top_above_the_reactants_eV": {"covered": {"rev-vdW-DF2": 1.4, "r²SCAN+rVV10": 1.63, "optB88-vdW": 1.43, "RPBE": 1.52, "range": "0.23 eV, 15% of their mean size (0.23 eV without RPBE)"}}, "top_above_the_free_molecule_eV": {"covered": {"rev-vdW-DF2": 0.83, "r²SCAN+rVV10": 0.96, "optB88-vdW": 0.82, "RPBE": 3.5, "range": "2.68 eV, 175% of their mean size (0.14 eV without RPBE)", "signs": "agree"}}, "entrance": {"about": "A rough estimate of what it costs to get through the layer. PET-MAD pressed the molecule through the layer onto the slab and lifted it off in several ways, and DFT relaxed only the highest point of the lowest one or two, with the height of its centre held and springs that keep its bonds from stretching far, which can raise it. A point whose layer then moved by over 0.8 Å is passed over, so the easiest way in may be lower. It lay 2.7 Å from the slab. That is no saddle, it includes any rearranging of the layer, and the factor has no entropy. The layer moved by up to 0.4 Å in that relaxation, so a point further in may lie higher.", "above_the_free_molecule_eV": {"rev-vdW-DF2": 1.17, "r²SCAN+rVV10": 1.26, "optB88-vdW": 0.96, "RPBE": 3.05, "range": "2.09 eV, 130% of their mean size (0.30 eV without RPBE)", "signs": "agree"}, "°C": [200, 300, 400], "log10_Boltzmann_factor": {"rev-vdW-DF2": [-12.4, -10.3, -8.7], "r²SCAN+rVV10": [-13.4, -11.1, -9.4], "optB88-vdW": [-10.2, -8.5, -7.2], "RPBE": [-32.5, -26.8, -22.8], "range": [22.3, 18.3, 15.6], "range_without_RPBE": [3.2, 2.6, 2.2]}}, "rates": {"about": "By transition-state theory, at kT/h over the highest in free energy of the top and the two sides, with no tunnelling, diffusion or count of equivalent paths. Where two fragments meet, a constant is per site, and is to be multiplied by both coverages. The adsorbate's atoms vibrate harmonically on a rigid slab, with imaginary modes and those under 50 cm⁻¹ raised to that, which understates the entropy of what is loosely bound. They leave out the layer's own vibrations and the entropy of its arrangements. The products apart have no energy here, so no rise to them is counted.", "°C": [200, 300, 400], "forward": {"rev-vdW-DF2_zero_point_change_to_the_top_eV": -0.09, "rev-vdW-DF2_prefactor_over_the_top_at_300_°C_per_s": "7.8e+12", "log10_rate_constant_per_s": {"rev-vdW-DF2": [-1.2, 1.3, 3.1], "r²SCAN+rVV10": [-3.6, -0.7, 1.4], "optB88-vdW": [-1.5, 1.1, 2.9], "RPBE": [-2.5, 0.2, 2.2], "range": [2.4, 2.0, 1.7], "range_without_RPBE": [2.4, 2.0, 1.7]}}, "from_the_gas": {"about": "Of an ideal gas that is trapped at every collision, and then either leaves or takes this step, on 15 sites a nm². It assumes a free way to where the path begins, which may be a ready hole in the layer, so the real chance may be orders of magnitude lower, as by the entrance's factor.", "collisions_per_site_and_s_at_10_Pa": [6000.0, 5500.0, 5000.0], "log10_chance_per_collision_if_the_way_in_is_free": {"rev-vdW-DF2": [-15.2, -13.6, -12.4], "r²SCAN+rVV10": [-16.6, -14.8, -13.4], "optB88-vdW": [-15.1, -13.5, -12.3], "RPBE": [-43.6, -37.0, -32.4], "range": [28.5, 23.5, 20.1], "range_without_RPBE": [1.5, 1.3, 1.1]}}}, "in_rev-vdW-DF2": {"apart": {"CoCp(CO)2*": "Co to 1 Co and 1 Si; C to 1 Co"}, "along_the_path": {"before": {"eV_against_the_top_on_the_structures_mesh": -0.04, "parting_Co1–C6_Å": 2.26, "bonded": "Co to 2 Co and 2 Si; C to 1 Si; C to 1 Co"}, "top": {"eV_against_the_top_on_the_structures_mesh": 0.0, "parting_Co1–C6_Å": 2.62, "bonded": "Co to 2 Co and 3 Si; C to 1 Si; C to 1 Co"}, "after": {"eV_against_the_top_on_the_structures_mesh": -0.25, "parting_Co1–C6_Å": 3.58, "bonded": "Co to 2 Co and 3 Si; C to 1 Si; C to 1 Co"}}, "at_the_top": {"bonds_to_the_slab_Å": {"Co1–Si(s)": [2.32, 2.65, 2.8], "Co1–Co(s)": [2.43, 2.55], "C4–Si(s)": [1.99], "C14–Co(s)": [1.94]}, "own_bonds_Å": {"C2–C4": 1.48, "C4–C6": 1.5, "C6–C8": 1.39, "C2–C10": 1.37, "C8–C10": 1.42, "Co1–C12": 1.74, "C12–O13": 1.16, "Co1–C14": 1.88, "C14–O15": 1.18}, "bader_charge_e": -0.79, "bader_charges_e": {"Co1": 0.28, "C2": -0.06, "C4": -0.55, "C6": -0.09, "C8": -0.01, "C10": -0.01, "C12": 0.89, "O13": -1.13, "C14": 0.71, "O15": -1.11}, "work_function_eV": {"the_layer_alone": 5.25, "with_it": 5.05}, "wavenumbers_cm-1": "45i 67 89 93 128 133 152 156 170 174 219 239 261 356 424 444 458 484 537 539 621 739 745 801 803 887 908 920 949 970 1051 1077 1101 1163 1270 1374 1391 1491 1784 1953 2877 3111 3125 3144 3146", "to_the_nearest_spectators_Å": ["H7–I(l) 2.70", "H3–I(l) 2.80", "H5–I(l) 3.05"], "structure_Å": "Co1 0.00 0.00 1.33; C2 -3.17 -1.65 2.45; H3 -4.11 -1.81 1.93; C4 -1.89 -2.32 2.11; H5 -1.95 -3.42 2.20; C6 -0.93 -1.71 3.07; H7 0.08 -2.07 3.24; C8 -1.64 -0.89 3.94; H9 -1.20 -0.33 4.77; C10 -3.00 -0.84 3.54; H11 -3.78 -0.23 4.01; C12 0.89 0.36 2.78; O13 1.42 0.55 3.79; C14 -1.56 0.99 1.64; O15 -1.87 1.81 2.43; Co(s) 0.23 -0.64 -1.01; Si(s) -0.73 1.67 -0.79; Si(s) 1.69 0.94 0.05; Si(s) -1.25 -2.07 0.24; Co(s) -2.18 0.16 0.01; I(l) 1.19 -4.33 2.29; I(l) -5.37 -4.28 2.27; I(l) -2.23 -6.45 2.46"}}, "notes": ["On the clean face's lowest proposed path DFT found no saddle, as it only rises towards the products, so there is no top to compare.", "In RPBE the reactant lies above the free molecule at this structure, so barriers and rates from that state mean little there."], "run_times": ["a search for a fragment's layers with the learned potential PET-MAD (144 atoms): 2,284 s on 16 vCPUs (AMD EPYC).", "anneals by molecular dynamics, and relaxations with a learned potential, and not DFT (136 atoms): 52 s on one shared H100.", "relaxations with a learned potential, and not DFT (136 atoms): 1 s on one shared H100.", "rev-vdW-DF2 relaxation of a slab in our DFT code, 4 runs (136 atoms): 80 to 215 s each on 16 vCPUs (AMD EPYC, Intel Xeon).", "rev-vdW-DF2 single point on a slab in our DFT code, with a search for lower electronic states, 4 runs (136 to 151 atoms): 56 to 3,224 s each on 16 vCPUs (AMD EPYC, Intel Xeon).", "a search for a fragment's poses with the learned potential PET-MAD (143 atoms): 3,022 s on 16 vCPUs (AMD EPYC).", "a search for a step's saddles with the learned potential PET-MAD, 2 runs (143 to 151 atoms): 3,029 to 10,503 s each on 16 vCPUs (AMD EPYC, Intel Xeon).", "a search for a fragment's poses among spectators with the learned potential PET-MAD (151 atoms): 1,635 s on 16 vCPUs (Intel Xeon).", "rev-vdW-DF2 search for a saddle and its ends in our DFT code, with the learned potential PET-MAD choosing the steps (151 atoms): 1,796 s on 16 vCPUs (AMD EPYC).", "r²SCAN+rVV10 single point on a slab in our DFT code, with a search for lower electronic states, 2 runs (136 to 151 atoms): 241 to 423 s each on 16 vCPUs (AMD EPYC, Intel Xeon).", "optB88-vdW single point on a slab in our DFT code, with a search for lower electronic states, 2 runs (136 to 151 atoms): 101 to 125 s each on 16 vCPUs (Intel Xeon).", "RPBE single point on a slab in our DFT code, with a search for lower electronic states, 2 runs (136 to 151 atoms): 56 to 94 s each on 16 vCPUs (AMD EPYC, Intel Xeon).", "rev-vdW-DF2 force constants of an adsorbate by finite differences in our DFT code, 3 runs (151 atoms): 1,413 to 2,417 s each on 16 vCPUs (Intel Xeon)."]}